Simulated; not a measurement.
{"formula": "TaRuSb", "space_group": "F-43m", "property": "point defect", "of": {"defect": "N on Sb's site"}, "method": {"name": "r²SCAN supercell at one k-point, searched from several starting structures in PBEsol, corrected for its size, and set against HSE06's band edges", "program": "VASP 6.6.1, with our DFT code for the band edges and the permittivity, and pydefect 0.10.1 for the correction", "known_error": "This sort of defect wasn't checked systematically, but donors' levels deeper than 0.1 eV were 0.4 eV from measured ones on average, and anion vacancies' 0.6 eV; formation energies were 0.5 eV off for Schottky and Frenkel pairs, nearly all in halides, and a like calculation of neutral oxygen vacancies was 0.8 eV off."}, "notes": ["N₂ is taken as no richer than at 1000 K and 1 bar, and all else is at 0 K."], "caution": "Some of these results are doubtful; see the notes after them.", "values": {"host_band_gap_eV": 1.29, "stable_charges": [4, 1, 0, -1, -2, -3, -4], "further_charges_may_be_stable": true, "transition_levels": [{"charges": "+4/+1", "above_valence_band_eV": 0.21, "below_conduction_band_eV": 1.08}, {"charges": "+1/0", "above_valence_band_eV": 0.29, "below_conduction_band_eV": 1.0}, {"charges": "0/-1", "above_valence_band_eV": 0.32, "below_conduction_band_eV": 0.98}, {"charges": "-1/-2", "above_valence_band_eV": 0.85, "below_conduction_band_eV": 0.44}, {"charges": "-2/-3", "above_valence_band_eV": 1.03, "below_conduction_band_eV": 0.26}, {"charges": "-3/-4", "above_valence_band_eV": 1.16, "below_conduction_band_eV": 0.14}], "formation_energy_with_fermi_level_at_valence_band_top_eV": {"+4": 5.96, "+3": 6.33, "+2": 6.42, "+1": 6.59, "0": 6.89, "-1": 7.21, "-2": 8.06, "-3": 9.09, "-4": 10.25}, "formation_energy_with_fermi_level_in_mid_gap_eV": 6.56, "growth_for_these_energies": {"favours_the_defect": "most", "chemical_potentials_from_elements_at_0_K_eV": {"N": -1.79, "Sb": -0.39}, "in_equilibrium_with": ["solid RuSb₂ from the Materials Project", "solid TaN from the Materials Project", "solid Ta₃Ru₅ (structure by analogy)"]}, "unpaired_electrons": {"+4": 0, "+1": 1, "0": 0, "-1": 1, "-2": 0, "-3": 1, "-4": 0}, "capture_of_a_carrier": {"charge_before": -2, "captures": "hole", "zero_phonon_line_eV": 0.85, "relaxation_energy_eV": 0.08, "mean_phonon_energy_meV": null, "huang_rhys_factor": null, "classical_barrier_to_nonradiative_capture_eV": null, "emission_peak_if_radiative_eV": 0.77, "emission_width_at_300_K_eV": 0.15}}, "structure": {"cell": {"a": 6.153}, "sites": [["Ta", "4a", 0, 0, 0], ["Ru", "4c", 0.25, 0.25, 0.25], ["Sb", "4b", 0.5, 0.5, 0.5]], "relaxed_in": "r²SCAN", "starting_structure": "a calculated one from the Materials Project"}, "ground_state": {"method": "r²SCAN", "program": "our DFT code", "energy_above_hull_meV_per_atom": 0, "magnetic_order": "none"}, "notes_on_the_results": {"notes": ["Charges from +4 to −4 were calculated, in a supercell of 48 atoms whose images lie 10.7 Å apart. There, at one mean-value k-point, away from Γ, VASP relaxed 34 defect structures with PBEsol, and then, with r²SCAN, the best at each charge that the defect held. A relaxation stops, often at its first step in the second functional, once it is predicted to gain under 4 meV more in the first or 8 meV in the second, and that gain is counted. One that runs out of steps may have up to 50 meV left. The size correction (after Kumagai and Oba) uses a static permittivity of 30.", "Aligned by the mean electrostatic potential, HSE06's valence-band top lies 0.28 eV below r²SCAN's, and its conduction-band bottom 0.16 eV above r²SCAN's, whose gap is 0.86 eV with the supercell's settings. These values leave out spin–orbit coupling, which narrows the ground state's gap by 0.03 eV. Unless it is said below, a deep level stays put while those edges move, so its depth changes by that edge's shift.", "The level (+4/+1) takes more than one electron at once (negative U), and there the charge +3 lies 0.15 eV higher and +2 lies 0.03 eV higher.", "At a charge of 0, it has 4 Ru at 2.54 to 2.58 Å and 6 Ta at 2.99 to 3.03 Å, where Sb had 4 Ru at 2.66 Å and 6 Ta at 3.08 Å. At a charge of −1, with one unpaired electron and 56% of the atoms' spin on three Ta, one N and one Ru, it has 2 Ta at 2.03 Å and 1 Ru at 2.06 Å, where Sb had 4 Ru at 2.66 Å and 6 Ta at 3.08 Å (of which 4 Ta are now 3.30 to 4.41 Å away and 3 Ru are now 2.99 to 4.19 Å away), and lies 1.7 Å off the site. At a charge of +1, with one unpaired electron and 40% of the atoms' spin on one N, it has 3 Ru at 2.28 to 2.41 Å and 3 Ta at 2.60 to 2.73 Å, where Sb had 4 Ru at 2.66 Å and 6 Ta at 3.08 Å (of which 3 Ta are now 3.50 to 3.61 Å away and 1 Ru is now 3.39 Å away), and lies 0.7 Å off the site. At a charge of −2, it has 2 Ta at 2.02 Å and 1 Ru at 2.07 Å, where Sb had 4 Ru at 2.66 Å and 6 Ta at 3.08 Å (of which 4 Ta are now 3.28 to 4.41 Å away and 3 Ru are now 2.98 to 4.24 Å away), and lies 1.7 Å off the site. At a charge of −3, with one unpaired electron and 59% of the atoms' spin on five Ta, it has 3 Ta at 1.99 to 3.22 Å and 1 Ru at 2.07 Å, where Sb had 4 Ru at 2.66 Å and 6 Ta at 3.08 Å (of which 3 Ta are now 3.82 to 4.42 Å away and 3 Ru are now 3.08 to 4.26 Å away), and lies 1.7 Å off the site.", "At a charge of −2 the defect can capture a hole from the valence-band top, which frees 0.85 eV. The atoms then move, by 1.2 amu^½ Å in mass-weighted distance, and give 0.08 eV to phonons, so the emission peaks at 0.77 eV. Of that relaxation, 0.03 eV is the correction for the cell's size, mostly for the ions' polarisation beyond it. The motion and its forces are only those within the cell. They relax too little within the cell for the phonons' energy to be told from noise, but by a classical estimate the band is 0.15 eV wide at half its height at 300 K. As it came, that energy is 30 meV, for a Huang–Rhys factor of 2.6, which is only for information. The two states' parabolas cross 1.9 eV up, which is the classical barrier to capture without light. Any error in HSE06's gap passes into these energies. With so little relaxation the barrier can't be told from noise either. In our tests in GaN, this method's emission peaks were 0.15 to 0.9 eV too low.", "This method has missed carriers that trap themselves on low-spin Co in its oxides, so it may miss one on Ru here, and a level near a band edge may in truth be deeper. That near the valence-band top, and at so high a charge, (+4/+1) may not lie in the gap at all, given the error of the correction for the cell's size. That near the conduction-band bottom, and at so high a charge, (−2/−3) and (−3/−4) may not lie in the gap at all, given the error of the correction for the cell's size.", "The size correction reaches 1.7 eV, so the energy at a charge of −4 is less sure. The level (+4/+1) lies inside r²SCAN's own valence band, and would leave the gap if it moved with that edge to HSE06's. The level (−3/−4) lies inside r²SCAN's own conduction band, and would leave the gap if it moved with that edge to HSE06's. The charges 0, −2 and −3 are stable by 0.09 eV at most, which is within this method's error, so they may not all be stable. Its structure at a charge of +4 and −4 isn't described here, and may differ by bonds that are broken or made. An electron that might trap itself beside it wasn't sought. Only the nearest neighbours are listed, so longer bonds may be left out.", "The remaining notes are on the crystal's structure and ground state.", "Without spin–orbit coupling, a narrow gap in r²SCAN of a compound of Sb, Te, Hg or Tl can be too wide as well as too narrow."]}, "run_times": {"this_property": ["Our DFT code, r²SCAN single point (3 atoms, 6×6×6 k-mesh): 5 s on 4 vCPUs (AMD EPYC).", "Our DFT code, HSE06 single point with band energies (3 atoms, 6×6×6 k-mesh, bands at 3 k-points): 19 s on 16 vCPUs (AMD EPYC).", "Our DFT code, r²SCAN single point with band energies (3 atoms, 7×7×7 k-mesh, bands at 4 k-points): 5 s on 4 vCPUs (AMD EPYC).", "Our DFT code, r²SCAN DFPT Γ-point phonons, permittivity and Born charges with their ground state (3 atoms, 6×6×6 k-mesh, further k-points of its own for the field's response): 13 s on 4 vCPUs (AMD EPYC).", "pydefect, finite-size charge corrections, 42 runs: 2 to 3 s each on 4 vCPUs, summing to 88 s.", "Its runs, timed or not, include those on the perfect crystal, and any on an element, but not those behind its hull of competing phases."]}}